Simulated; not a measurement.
{"formula": "MoNi3", "space_group": "Pmmn", "property": "surface energy and work function", "of": {"face": "(0 1 0)", "terminations": ["MoNi, with 2 Ni at 1.24 Å beneath it as cut", "2 Ni, with MoNi at 1.24 Å beneath it as cut"]}, "method": {"name": "r²SCAN on a slab", "program": "dft", "known_error": "In our r²SCAN tests, work functions were 0.2 eV too low on average and up to 0.7 (37 faces of 16 crystals), and five elements' mean surface energies within 21% of measurement; compounds' are untested."}, "notes": ["The slab has no spin, so any moment that Ni would take up at the face is left out.", "The surface stress is rough: in our test on one face of a metal, it went from 0.8 to 1.9 N/m with the mesh and the thickness.", "The cut breaks 32.3 Mo–Ni (2.49 to 2.57 Å) and 32.3 Ni–Ni (2.47 to 2.56 Å) bonds per nm², for the two new faces together.", "The slab's two sides differ, so its energy and stress are their means, and any pair of numbers is in the order of the terminations.", "The slab is bare and stoichiometric. A learned potential (PET-OMat) chose its cut and starting positions, from which r²SCAN relaxed it, with its middle held. A reconstruction may have been missed, and no other thickness was tried."], "caution": "The crystal's structure or ground state is in some doubt; see the notes after the results.", "values": {"mean_surface_energy_J_per_m2": 2.93, "work_function_eV": [4.17, 4.76], "mean_tensile_surface_stress_averaged_over_directions_N_per_m": 2.6, "outer_atoms_move_out_from_slab_middle_A": [{"Mo": -0.16, "Ni": 0.01}, {"Ni": -0.13}]}, "structure": {"origin_choice": 2, "cell": {"a": 4.199, "b": 4.973, "c": 4.422}, "sites": [["Mo", "2a", 0.25, 0.25, 0.1543], ["Ni", "2b", 0.25, 0.75, 0.1667], ["Ni", "4e", 0.25, -0.0014, 0.6596]], "relaxed_in": "r²SCAN", "starting_structure": "a measured one from the Crystallography Open Database", "slab": {"atoms": 24, "thickness_A": 14.9, "surface_cell": {"a": 4.2, "b": 4.42, "gamma": 90.0}}}, "ground_state": {"method": "r²SCAN", "program": "dft", "energy_above_hull_meV_per_atom": 0, "magnetic_order": "none"}, "notes_on_the_results": {"notes": ["Another cut of this face gives 2.88 J/m².", "The remaining notes are on the crystal's structure and ground state.", "Learned potentials relaxed some other structures of this formula and put them higher, and DFT didn't calculate them, so one may still be lower."]}, "run_times": {"this_property": ["The learned potential PET-OMat, first guess at the structure, which DFT may not use (8 atoms): 9 s on 4 vCPUs (AMD EPYC).", "The learned potential PET-OMat, screening and relaxations of candidate slabs, 3 runs (at most 112 atoms): from 19 s (1 face) to 80 s (13 faces) on 16 vCPUs, summing to 2.2 min.", "r²SCAN relaxation in a fixed cell, 4 runs (cell with vacuum, 4 steps): from 75 s (24 atoms, 72 k-points) to 6.6 min (48 atoms, 45 k-points) on 16 vCPUs, summing to 15 min.", "r²SCAN single point, 8 runs: from 14 s (8 atoms, 2,145 k-points) to 2.2 min (24 atoms, 169 k-points, cell with vacuum) on 16 vCPUs (AMD EPYC), summing to 7.2 min.", "Together these used 6.4 vCPU-hours.", "These runs were for 4 cuts of its faces together."]}}